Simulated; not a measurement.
{"formula": "C12H8Br2O4S2", "space_group": "C2/c", "property": "band gap", "method": {"name": "HSE06, without phonons or spin–orbit coupling, but for the values that name the coupling", "program": "dft", "known_error": ""}, "notes": ["HSE06's band edges were sought on its k-mesh, at points where the ground state's bands lie at or near their edges, and where its own levels pointed to a narrower gap. So a place that symmetry doesn't fix is usually taken from those bands, and is only rough.", "Coordinates of k are in the reciprocal axes of the conventional cell."], "structure": {"cell": {"a": 19.172, "b": 5.086, "c": 15.722, "beta": 120.4}, "sites": [["C", "8f", 0.0305, 0.0958, 0.0109], ["C", "8f", 0.0713, 0.1437, 0.9611], ["C", "8f", 0.1236, 0.0366, 0.8616], ["C", "8f", 0.1304, 0.3454, 0.0033], ["C", "8f", 0.135, 0.4467, 0.0866], ["C", "8f", 0.1484, 0.3204, 0.8685], ["H", "8f", 0.0976, 0.4401, 0.8146], ["H", "8f", 0.1023, 0.038, 0.2876], ["H", "8f", 0.1738, 0.0827, 0.4161], ["H", "8f", 0.199, 0.3388, 0.8557], ["O", "8f", 0.0564, 0.0118, 0.8785], ["O", "8f", 0.1763, 0.4255, 0.9656], ["S", "8f", 0.066, 0.3056, 0.1119], ["Br", "8f", 0.2024, 0.2816, 0.6646]], "relaxed_in": "r²SCAN+rVV10", "starting_structure": "a measured one from the Crystallography Open Database"}, "values": {"band_gap_eV": 2.74, "gap_type": "indirect", "valence_top_at": "zone-boundary point k = (1, 0, 0)", "conduction_bottom_at": "zone-boundary point k = (0.5, 0.5, −0.5)", "least_direct_gap_eV": 3.12, "least_direct_gap_at": "near k = (0.97, 0.23, 0.03)", "band_gap_with_spin_orbit_eV": 2.74}, "ground_state": {"method": "r²SCAN+rVV10", "program": "dft", "energy_above_hull_meV_per_atom": 347, "band_gap_eV": 2.12, "magnetic_order": "none"}, "notes_on_the_results": {"notes": ["Spin–orbit coupling doesn't change the gap in r²SCAN on this structure, and so is taken not to change HSE06's."]}, "run_times": {"this_property": ["HSE06 single point with band energies (56 atoms, 24 k-points, bands at 5 k-points): 55 s on 32 vCPUs (Intel Xeon).", "r²SCAN single point, 2 runs (56 atoms): 6 s (24 k-points) and 26 s (81 k-points) on 16 vCPUs.", "r²SCAN single point with band energies, 3 runs (56 atoms, 24 k-points): from 9 s (bands at 15 k-points) to 43 s (bands at 67 k-points) on 16 vCPUs, summing to 71 s.", "r²SCAN+SOC single point with band energies (56 atoms, 24 k-points, with a search for the band edges over many further k-points): 25 s on 16 vCPUs (AMD EPYC).", "Together these used 63 vCPU-minutes.", "Of these, the runs added for a study of the band edges with spin–orbit coupling (methods run: r²SCAN, r²SCAN+SOC) used 34 vCPU-minutes.", "A calculation may also rest on runs that weren't added for it."]}}